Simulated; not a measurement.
{"material": "amorphous Hf₀.₇Ta₀.₃O₂.₁₅ on monolayer MoSe₂", "family": "amorphous insulators on monolayer channels", "design": {"channel": "MoSe2", "host": "Hf", "guest": "Ta", "share": 0.3, "nitrogen": 0}, "what": "band alignment of amorphous Hf₀.₇Ta₀.₃O₂.₁₅ and monolayer MoSe₂, as the mean of 16 stacks", "method": "A stack is periodic, with one perfect trigonal prismatic sheet of 12 formula units between the two faces of a film of the insulator. The film was melted and quenched alone by the learned potential PET-MAD, with every mass set to 25 u, and four hydrogens on each face, which extra anions balance (two H₂O in an oxide). Restraints kept it within 21 Å, the anions apart, and each hydrogen on an anion near its face. That potential, with D3's dispersion, laid the sheet on the film and set the stack's height. Then r²SCAN+rVV10 relaxed its atoms for up to about eight steps at Γ, and r²SCAN at one other k-point lined up the sheet and the film's middle by the potentials at their atoms. The insulator's edges are medians over 6 cells of the glass alone, which PET-MAD quenched and r²SCAN relaxed. They are from PBE0 with 1/ε∞ of exact exchange, in one snapshot of PET-MAD's zero-point and 300 K vibrations. The sheet is cut from the 2H crystal, as r²SCAN+rVV10 relaxes that. Its edges are the free sheet's in HSE06, each moved as spin–orbit coupling moves r²SCAN's. The code is our DFT code, but for the crystal, the spin–orbit shifts and the glass's ε∞, which are VASP's. The optical permittivity is from r²SCAN in VASP.", "check_against_measurements": {"summary": "This method failed its check, against 20 barriers for holes by photoemission on MoS₂ and WS₂ of one or more layers. A change of insulator was 1.31 eV off (root mean square), where 0.5 was allowed and predicting no change gives 1.28. The values were 1.0 eV off, and the worst, one each of TiO₂ and ZnO, 2.5 eV. Three changes of channel on silica were 0.95 eV off, against 0.57. Six conduction edges by internal photoemission were from 0.4 eV too low to 1.4 eV too high. These figures are from before hydrogen was tethered to the anions in the melt. The channel's gap, which the barrier for electrons subtracts, is unchecked, as are the density, the permittivity and the bonds.", "properties": {}}, "caveats": ["The barriers rest on the dipoles of the film's faces, which the potential and the assumed amount of hydrogen set, and the standard errors leave that out. The potential feels no long-range field, and nothing keeps a film unpolarised. So a stack's barriers are for the film's middle, between faces whose own can differ by 2 eV. An insulator that is grown on a sheet may meet it quite differently, and its screening of the sheet's gap isn't included.", "A stack has a gap if r²SCAN gives it over 0.3 eV at its one k-point. The others are averaged in, and the mean is unsound if they are the majority.", "By our own rule, a cell is partly crystallised if its cations' strongest Bragg peak is over half a perfect crystal's. Glassy ones have 0.15 to 0.4 of it, and some lie between.", "The hybrid's gaps of these glasses can miss those of real films by about 2 eV either way. Silica's is 9.9 eV against a measured 8.9 (Afanas'ev and Stesmans, 2000).", "The quick quench leaves defects in some films, such as molecules of water, or silicon with under four anions."], "percent_of_stacks_with_a_gap": 100.0, "channel_gap_ev": 1.799, "values": {"electron_barrier_ev": 1.272, "hole_barrier_ev": 2.693, "insulator_gap_ev": 5.763, "density_g_cm3": 8.324, "optical_permittivity": 4.123}, "standard_errors_of_sampling": {"electron_barrier_ev": 0.131, "hole_barrier_ev": 0.113, "insulator_gap_ev": 0.126, "density_g_cm3": 0.115, "optical_permittivity": 0.044}, "standard_deviation_between_stacks_ev": 0.369, "with_the_glass_edges_from": {"r2scan": {"electron_barrier_ev": 0.676, "hole_barrier_ev": 1.823}, "hse06": {"electron_barrier_ev": 1.086, "hole_barrier_ev": 2.52}, "dielectric_dependent_pbe0_at_rest": {"electron_barrier_ev": 1.449, "hole_barrier_ev": 2.861}}, "partly_crystallised_but_counted_with_the_rest": {"stacks": "0 of 16", "cells_of_the_glass": "0 of 6"}, "estimate_for_four_sheets": {"how": "No such stack was calculated. Four free sheets' edges are placed by the potentials at their outermost sheet's atoms, in the monolayer's line-up. They are from a 6×6 k-mesh, which can widen the gap by about 0.1 eV.", "electron_barrier_ev": 1.311, "hole_barrier_ev": 2.914, "channel_gap_ev": 1.539}, "definitions": "The barrier for holes is the channel's valence edge less the insulator's, and that for electrons is the insulator's conduction edge less the channel's. By our own rule, the glass's valence edge passes over one filled level for every 20 anions, which in oxides usually puts it 0.2 to 0.7 eV under the highest, and with nitrogen can put it further. Its conduction edge passes over up to as many empty levels that are spread over fewer than ten atoms.", "run_times": ["r²SCAN and HSE06 on the channel in our DFT code, 2 runs (3 to 12 atoms): 10 to 58 s each on 16 vCPUs (AMD EPYC).", "melt, quench and vibrations of the glass with PET-MAD, 6 runs (104 atoms): 1,465 to 3,469 s each on 4 vCPUs (AMD EPYC, Intel Xeon).", "r²SCAN relaxation of the glass in our DFT code, 6 runs (104 atoms): 164 to 480 s each on 16 vCPUs (AMD EPYC).", "levels of the glass in our DFT code, once with HSE06 and twice with dielectric-dependent PBE0, 6 runs (104 atoms): 425 to 805 s each on 16 vCPUs (AMD EPYC, Intel Xeon).", "melt and quench of the film with PET-MAD, 16 runs (138 atoms): 1,386 to 2,705 s each on 4 vCPUs (AMD EPYC, Intel Xeon).", "relaxation of the sheet on the film with PET-MAD and D3, 16 runs (174 atoms): 531 to 1,903 s each on 4 vCPUs (AMD EPYC).", "r²SCAN+rVV10 relaxation of the stack in our DFT code, 16 runs (174 atoms): 108 to 209 s each on 16 vCPUs (AMD EPYC, Intel Xeon)."]}